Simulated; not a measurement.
{"formula": "RhAs", "space_group": "Pnma", "property": "thermal expansion", "method": {"name": "the quasi-harmonic approximation to first order (Grüneisen's relation), by finite displacements in r²SCAN", "program": "The DFT code for the forces and stresses, with our own scripts for the phonons and their sums", "known_error": "In our test of r²SCAN on 24 metals, mostly elements, the mean coefficient near 300 K was typically 10% from the measured one, and nine in ten were within 27%, while along an axis r²SCAN and PBEsol differed by up to 7 × 10⁻⁶/K in seven metals, and by 17 in a layered one."}, "notes": ["The phonons are frozen waves at 4 special wavevectors, in supercells of up to 16 atoms, with the crystal pulled and pushed by up to 0.8%.", "The modes and the stiffness are kept as at 0 K, so above 300 K a real crystal's coefficient usually rises further than these do.", "The full quasi-harmonic approximation, which lets the crystal soften as it swells, is no surer than the first order. Here the full approximation takes each frequency as a straight line in the strain. In our test on seven cubic crystals, a fifth to a third of its rise over the first-order value came from that simplification.", "In our test, a finer set of wavevectors typically moved the Grüneisen parameter of a group of modes by under 0.1, but by up to 0.4, and its mean frequency by up to 6%.", "The listed modes are at the volume of 0 K, and their Grüneisen parameters are for pressure from all sides. A single mode's is less sure than a group's, above all at a low frequency.", "In a metal the axes are much less sure than their mean.", "Left out are defects, melting and other changes of phase, and any anharmonicity beyond the modes' shift with strain.", "A mean coefficient is over the directions, and at one temperature unless a range is named. The bulk moduli are Reuss's bound. Those at 0 and 300 K are the static lattice's at those temperatures' volumes, so they have only the softening that comes from swelling. The modes are grouped by frequency, and their Grüneisen parameters are weighted by heat capacity. Those, the thermal pressures and any compliances are at the volume of 0 K with zero-point motion, and the mean coefficient is the thermal pressure over three times the modulus there.", "Wavevectors q are in the reciprocal axes of the conventional cell."], "caution": "Some of these results are doubtful; see the notes after them.", "structure": {"cell": {"a": 5.674, "b": 3.614, "c": 6.091}, "sites": [["Rh", "4c", -0.0009, 0.25, 0.1953], ["As", "4c", 0.1968, 0.25, 0.5861]], "relaxed_in": "r²SCAN", "starting_structure": "a measured one from the Crystallography Open Database"}, "values": {"mean_linear_expansion_at_300_K_1e-6_per_K": 11.2, "expansion_by_axis_at_300_K_1e-6_per_K": {"a": 8.9, "b": 8.6, "c": 16.0}, "thermal_pressure_by_axis_at_300_K_MPa_per_K": {"a": 5.6, "b": 5.3, "c": 5.9}, "compliances_at_0_K_per_TPa": {"S11": 6.2, "S22": 6.97, "S33": 6.88, "S12": -2.52, "S13": -2.08, "S23": -2.43}, "mean_linear_expansion_by_temperature_1e-6_per_K": {"100 K": 7.8, "200 K": 10.5, "300 K": 11.2, "400 K": 11.5, "500 K": 11.7, "700 K": 11.8, "1000 K": 12.0, "1300 K": null}, "mean_linear_expansion_from_300_to_1000_K_1e-6_per_K": 11.8, "fully_quasi_harmonic_expansion_at_300_K_1e-6_per_K": 12.1, "electrons_part_of_expansion_1e-6_per_K": 0.1, "mean_gruneisen_parameter_at_300_K": 2.22, "mean_frequency_by_third_of_the_modes_cm-1": {"lowest": 97, "middle": 156, "highest": 226}, "gruneisen_parameter_by_third_of_the_modes": {"lowest": 2.2, "middle": 2.6, "highest": 1.9}, "part_of_mean_expansion_by_third_of_the_modes_1e-6_per_K": {"lowest": 3.8, "middle": 4.3, "highest": 3.0}, "thermal_pressure_at_300_K_MPa_per_K": 5.6, "zero_point_swelling_percent_of_volume": 0.39, "volume_at_300_K_Å3_per_atom": 15.78, "density_at_300_K_g_per_cm3": 9.35, "static_bulk_modulus_GPa": 171, "bulk_modulus_at_0_K_GPa": 168, "bulk_modulus_at_300_K_GPa": 162, "heat_capacity_at_constant_pressure_at_300_K_J_per_K_mol_atoms": 24.5, "specific_heat_at_300_K_J_per_g_K": 0.275, "electrons_part_of_heat_capacity_J_per_K_mol_atoms": 0.3, "calculated_wavevectors": [{"at": "q = (0, 0, 1/2)", "percent_of_zone": 25.0, "modes_as_cm-1_and_gruneisen_parameter": [[62, 1.2], [62, 1.2], [70, 2.7], [70, 2.7], [99, 3.7], [99, 3.7], [119, 3.0], [119, 3.0], [128, 3.1], [128, 3.1], [137, 2.3], [137, 2.3], [180, 1.81], [180, 1.81], [186, 2.27], [186, 2.27], [192, 2.13], [192, 2.13], [193, 2.53], [193, 2.53], [243, 1.5], [243, 1.5], [259, 1.55], [259, 1.55]]}, {"at": "q = (1/2, 0, 1/2)", "percent_of_zone": 25.0, "modes_as_cm-1_and_gruneisen_parameter": [[74, 2.4], [74, 2.4], [93, 1.7], [93, 1.7], [96, 1.7], [96, 1.7], [99, 2.7], [99, 2.7], [143, 2.5], [143, 2.5], [145, 2.7], [145, 2.7], [174, 2.67], [174, 2.67], [176, 3.08], [176, 3.08], [186, 2.34], [186, 2.34], [194, 2.24], [194, 2.24], [245, 1.26], [245, 1.26], [255, 1.57], [255, 1.57]]}, {"at": "q = (0, 1/2, 1/2)", "percent_of_zone": 25.0, "modes_as_cm-1_and_gruneisen_parameter": [[91, 2.5], [91, 2.5], [96, 0.6], [96, 0.6], [106, 2.4], [106, 2.4], [133, 2.7], [133, 2.7], [144, 3.1], [144, 3.1], [146, 1.8], [146, 1.8], [155, 3.4], [155, 3.4], [175, 1.57], [175, 1.57], [206, 2.48], [206, 2.48], [223, 1.88], [223, 1.88], [245, 1.59], [245, 1.59], [245, 1.81], [245, 1.81]]}, {"at": "q = (1/2, 1/2, 1/2)", "percent_of_zone": 25.0, "modes_as_cm-1_and_gruneisen_parameter": [[93, 1.8], [93, 1.8], [93, 1.8], [93, 1.8], [118, 1.7], [118, 1.7], [118, 1.7], [118, 1.7], [143, 2.1], [143, 2.1], [143, 2.1], [143, 2.1], [154, 3.4], [154, 3.4], [154, 3.4], [154, 3.4], [223, 2.02], [223, 2.02], [223, 2.02], [223, 2.02], [241, 1.64], [241, 1.64], [241, 1.64], [241, 1.64]]}]}, "measured": ["Measured: density 9.72 g/cm³ (cherepanovite).", "Measured: density 9.72 g/cm³ (cherepanovite, natural mineral with minor Ru, Pt, Ni, calculated from X-ray cell).", "Measured: volume 15.09 Å³/atom (diffraction)."], "ground_state": {"method": "r²SCAN", "program": "dft", "energy_above_hull_meV_per_atom": 23, "magnetic_order": "none"}, "notes_on_the_results": {"notes": ["The wavevectors were chosen by the learned potentials PET-OMAD and PET-MAD, which give 10.3 and 12.2 × 10⁻⁶/K for the mean coefficient at 300 K, on structures that the potentials relaxed and DFT didn't. To judge by them, this set may miss the mean coefficient by 0.2 × 10⁻⁶/K, and an axis by 1.5.", "By 1300 K its length along an axis has changed by over 1.7%, beyond which this first-order theory isn't trusted. At face value, and if the crystal stays solid, its mean coefficient is 12.2 × 10⁻⁶/K at 1300 K, which isn't counted as a result.", "No mode at these wavevectors has a negative Grüneisen parameter.", "In DFT the crystal has no imaginary mode at the wavevectors that were calculated for these numbers, near the volume that zero-point motion gives it. The electrons are smeared by 0.25 eV, which can hide an instability that comes from states near the Fermi level. The crystal is stable throughout the zone in the learned potentials PET-OMAD, PET-MAD and PET-OMat, on structures that the potentials relaxed and DFT didn't.", "A separate calculation of its harmonic spectrum, by frozen waves, found no imaginary mode at its own wavevectors."]}, "run_times": {"this_property": ["The learned potential PET-OMAD, relaxation, and quasi-harmonic phonons in supercells (8-atom unit cell): 94 s on 4 vCPUs (AMD EPYC).", "The learned potential PET-MAD, relaxation, and quasi-harmonic phonons in supercells (8-atom unit cell): 2.7 min on 4 vCPUs (AMD EPYC).", "The learned potential PET-OMat, relaxation, and quasi-harmonic phonons in supercells (8-atom unit cell): 98 s on 4 vCPUs (AMD EPYC).", "r²SCAN single point, 24 runs (8 atoms, 672 k-points): from 33 s to 67 s (533 eV cutoff) on 4 vCPUs (Intel Xeon), summing to 18 min.", "r²SCAN single point, 84 runs (16 atoms): from 12 s (112 k-points) to 57 s (5×5×5 k-mesh) on 16 vCPUs, summing to 37 min.", "Together these used 12 vCPU-hours."]}}